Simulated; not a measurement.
{"formula": "CaZnO2", "space_group": "Pna2_1", "property": "relaxed structure and formation energy", "method": {"name": "r²SCAN", "program": "dft", "known_error": "On oxides and halides in our tests, it missed measured formation enthalpies by 0.07 eV per atom and volumes by 1% on average. Its competing phases and elements may have used one too. Put on one zero, their energies agreed within 0.13 meV per atom in nine of ten, but about one magnetic run in fifty ended in another state."}, "notes": ["A learned potential took the relaxation's first steps, and DFT finished it. No distortion of lower symmetry was looked for, except any that an order of spins or orbitals brings, so the crystal may be unstable against one.", "The hull is built from a list of measured and predicted phases of these elements, in the same method. Most of those were relaxed by a learned potential and then loosely by DFT, which in a few left the potential's cell as it was.", "A label such as O1 counts that element's sites, in the structure's order.", "The formation energy is relative to fcc Ca, hcp Zn and O₂ molecules.", "The gap in r²SCAN is typically 20 to 30% too narrow, by our tests."], "caution": "Some of these results are doubtful; see the notes after them.", "structure": {"cell": {"a": 6.136, "b": 7.158, "c": 5.151}, "sites": [["Ca", "4a", 0.1047, 0.1218, 0], ["Zn", "4a", 0.0729, 0.6293, 0.019], ["O", "4a", 0.047, 0.6073, 0.4016], ["O", "4a", 0.1031, 0.1405, 0.4508]], "relaxed_in": "r²SCAN", "before_relaxation": {"source": "a calculated one from the Alexandria database", "space_group": "Pna2_1", "cell": {"a": 6.173, "b": 7.123, "c": 5.387}, "sites": [["Ca", "4a", 0.1053, 0.1216, 0], ["Zn", "4a", 0.0753, 0.6286, 0.0117], ["O", "4a", 0.0496, 0.6089, 0.3824], ["O", "4a", 0.1018, 0.1394, 0.429]]}}, "values": {"formation_energy_eV_per_atom": -2.337, "energy_above_hull_meV_per_atom": 91, "cohesive_energy_eV_per_atom": 4.65, "band_gap_eV": 2.72, "gap_is_direct": true, "least_direct_gap_eV": 2.72, "density_g_per_cm3": 4.04, "volume_Å3_per_atom": 14.14, "magnetic_order": "none", "dimensions_of_bonding": 3, "is_polar": true, "nearest_neighbours_Å": {"Zn–O": 1.94, "Ca–O": 2.2}, "neighbours": {"Ca": "5 O (4 at 2.20 to 2.33 and 1 at 2.83 Å) [distorted CaO₅ trigonal bipyramid]", "Zn": "4 O at 1.94 to 2.02 Å [ZnO₄, with angles of 101 to 118°]", "O1": "2 Zn at 1.94 and 1.98 Å (114° apart) and 2 Ca at 2.20 and 2.21 Å", "O2": "2 Zn at 2.00 and 2.02 Å (122° apart) and 3 Ca (1 at 2.28, 1 at 2.33 and 1 at 2.83 Å)"}, "shortest_distances_of_other_pairs_Å": {"Ca–Zn": 3.17, "Zn–Zn": 3.3, "Ca–Ca": 3.36}, "lowest_mixture_of_other_formulas": [{"formula": "CaO", "space_group": "Fm-3m", "share_of_atoms": 0.5, "formation_energy_eV_per_atom": -3.219, "structure_is_from": "the Materials Project"}, {"formula": "ZnO", "space_group": "P6_3mc", "share_of_atoms": 0.5, "formation_energy_eV_per_atom": -1.636, "structure_is_from": "the Materials Project"}], "energy_above_that_mixture_meV_per_atom": 91}, "notes_on_the_results": {"notes": ["Through its 5 O, Ca shares edges with 2 Ca and 2 Zn, and corners with 4 Ca (Ca–O–Ca 108 to 174°) and 6 Zn. Through its 4 O, Zn shares edges with 2 Ca, and corners with 6 Ca and 4 Zn (Zn–O–Zn 114 to 122°).", "Another structure of this formula, one built by analogy with a form of SrZnO₂, in space group Pnma, lies 57 meV per atom below the crystal. That structure has a formation energy of −2.394 eV per atom and 11.9 Å³ per atom, and is listed with 16 atoms in its primitive cell. On its own mesh of k-points, that structure's gap is 2.7 eV in r²SCAN.", "No moments survive from a start with parallel spins.", "The band gap is direct, at Γ."]}, "run_times": {"relaxation_and_ground_state": ["The learned potential PET-MAD, first guess at the structure, which DFT may not use (16 atoms): 12 s on 4 vCPUs (AMD EPYC).", "r²SCAN single point, 2 runs (16 atoms): 18 s (48 k-points, spin-polarised) and 24 s (180 k-points) on 4 vCPUs (AMD EPYC).", "r²SCAN relaxation (16 atoms, 48 k-points, 6 steps): 19 s on 4 vCPUs (AMD EPYC).", "r²SCAN single point with band energies (16 atoms, 48 k-points, bands at 72 k-points): 8 s on 16 vCPUs (AMD EPYC).", "r²SCAN single point with band energies (16 atoms, 48 k-points, bands at 4 k-points): 14 s on 4 vCPUs (Intel Xeon).", "Together these used 7.9 vCPU-minutes."]}}